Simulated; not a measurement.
{"formula": "Y2VO5", "space_group": "P2_12_12_1", "property": "Raman spectrum", "method": {"name": "harmonic modes at Γ, from force constants by displacements in r²SCAN+U", "program": "The DFT code, with our own scripts for the modes and their symmetries", "known_error": "In our tests on 11 magnets with a gap, ten of them with a U, half of 62 measured Raman lines were met within 1.2%, and nine in ten within 3.8%."}, "notes": ["Only a few kinds of bond are examined in naming a mode's motion, so it may also stretch others.", "Scattering by magnons is left out.", "Wavevectors q are in the reciprocal axes of the conventional cell.", "The remaining notes are on the crystal's structure and ground state.", "r²SCAN+U can choose the wrong magnetic order, or give one to a crystal that really has none.", "A U can give moments to a compound with one d electron that really has none, as it does the metal SrVO₃, and VO₂, whose ions really pair.", "With a U, an order of the d orbitals can distort a crystal far more than it really does."], "caution": "Some of these results are doubtful; see the notes after them.", "structure": {"cell": {"a": 3.552, "b": 7.454, "c": 15.397}, "sites": [["Y", "4a", 0.0008, 0.1096, 0.2592], ["Y", "4a", 0.0013, 0.122, 0.9217], ["V", "4a", 0.0267, 0.1243, 0.5787], ["O", "4a", 0.0004, 0.8479, 0.8499], ["O", "4a", 0.001, 0.3439, 0.1721], ["O", "4a", 0.0015, 0.4002, 0.9887], ["O", "4a", 0.0017, 0.493, 0.8241], ["O", "4a", 0.0031, 0.8397, 0.0443]], "relaxed_in": "r²SCAN+U (U = 1 eV on V)", "starting_structure": "a calculated one from the Alexandria database"}, "values": {"lines_allowed_by_symmetry": 93, "strongest_line_cm-1": null, "strongest_line_percent_of_area": null, "strongest_line_efficiency_1e-9_per_cm_per_sr": null, "total_efficiency_1e-9_per_cm_per_sr": null, "lines": [{"frequency_cm-1": 49, "symmetry": "A", "kinetic_energy_and_motion": "Y 76%"}, {"frequency_cm-1": 49, "symmetry": "B3", "kinetic_energy_and_motion": "Y 82%"}, {"frequency_cm-1": 73, "symmetry": "A", "kinetic_energy_and_motion": "Y 70%, O 23%"}, {"frequency_cm-1": 79, "symmetry": "A", "kinetic_energy_and_motion": "Y 75%, O 18%"}, {"frequency_cm-1": 85, "symmetry": "B1", "kinetic_energy_and_motion": "Y 58%, V 23%, O 19%"}, {"frequency_cm-1": 91, "symmetry": "B1", "kinetic_energy_and_motion": "Y 78%, O 17%"}, {"frequency_cm-1": 96, "symmetry": "B2", "kinetic_energy_and_motion": "Y 85%"}, {"frequency_cm-1": 105, "symmetry": "B2", "kinetic_energy_and_motion": "Y 92%"}, {"frequency_cm-1": 113, "symmetry": "A", "kinetic_energy_and_motion": "Y 72%"}, {"frequency_cm-1": 115, "symmetry": "B3", "kinetic_energy_and_motion": "Y 45%, V 28%, O 27%"}, {"frequency_cm-1": 126, "symmetry": "A", "kinetic_energy_and_motion": "Y 56%, O 33%"}, {"frequency_cm-1": 132, "symmetry": "B1", "kinetic_energy_and_motion": "Y 49%, O 33%, V 17%"}, {"frequency_cm-1": 139, "symmetry": "B3", "kinetic_energy_and_motion": "Y 92%"}, {"frequency_cm-1": 139, "symmetry": "B2", "kinetic_energy_and_motion": "Y 72%, O 18%"}, {"frequency_cm-1": 150, "symmetry": "B2", "kinetic_energy_and_motion": "Y 89%"}, {"frequency_cm-1": 151, "symmetry": "B3", "kinetic_energy_and_motion": "O 46%, V 38%, Y 16%"}, {"frequency_cm-1": 151, "symmetry": "B1", "kinetic_energy_and_motion": "Y 52%, O 36%"}, {"frequency_cm-1": 153, "symmetry": "B1", "kinetic_energy_and_motion": "Y 73%, O 20%"}, {"frequency_cm-1": 157, "symmetry": "B2", "kinetic_energy_and_motion": "Y 55%, O 32%"}, {"frequency_cm-1": 168, "symmetry": "B2", "kinetic_energy_and_motion": "O 48%, Y 35%, V 18%"}, {"frequency_cm-1": 172, "symmetry": "A", "kinetic_energy_and_motion": "V 47%, Y 33%, O 19%"}, {"frequency_cm-1": 177, "symmetry": "B3", "kinetic_energy_and_motion": "V 54%, Y 32%"}, {"frequency_cm-1": 178, "symmetry": "A", "kinetic_energy_and_motion": "Y 40%, V 36%, O 24%"}, {"frequency_cm-1": 182, "symmetry": "B3", "kinetic_energy_and_motion": "Y 71%, O 24%"}, {"frequency_cm-1": 184, "symmetry": "B1", "kinetic_energy_and_motion": "O 52%, Y 47%"}, {"frequency_cm-1": 193, "symmetry": "B2", "kinetic_energy_and_motion": "O 41%, V 36%, Y 23%"}, {"frequency_cm-1": 198, "symmetry": "A", "kinetic_energy_and_motion": "O 41%, V 38%, Y 20%"}, {"frequency_cm-1": 203, "symmetry": "B1", "kinetic_energy_and_motion": "V 62%, Y 20%, O 18%"}, {"frequency_cm-1": 207, "symmetry": "B2", "kinetic_energy_and_motion": "V 68%, O 24%"}, {"frequency_cm-1": 222, "symmetry": "B3", "kinetic_energy_and_motion": "Y 50%, O 32%, V 18%"}, {"frequency_cm-1": 223, "symmetry": "A", "kinetic_energy_and_motion": "Y 73%, O 26%"}, {"frequency_cm-1": 232, "symmetry": "B1", "kinetic_energy_and_motion": "O 74%, Y 20%"}, {"frequency_cm-1": 241, "symmetry": "B3", "kinetic_energy_and_motion": "O 64%, Y 33%"}, {"frequency_cm-1": 245, "symmetry": "B2", "kinetic_energy_and_motion": "O 77%, Y 21%"}, {"frequency_cm-1": 260, "symmetry": "A", "kinetic_energy_and_motion": "O 67%, Y 27%"}, {"frequency_cm-1": 279, "symmetry": "B1", "kinetic_energy_and_motion": "Y 80%, O 20%"}, {"frequency_cm-1": 293, "symmetry": "B3", "kinetic_energy_and_motion": "Y 47%, O 45%"}, {"frequency_cm-1": 300, "symmetry": "B2", "kinetic_energy_and_motion": "O 64%, V 26%"}, {"frequency_cm-1": 304, "symmetry": "A", "kinetic_energy_and_motion": "O 83%, Y 16%"}, {"frequency_cm-1": 306, "symmetry": "B1", "kinetic_energy_and_motion": "O 81%"}, {"frequency_cm-1": 311, "symmetry": "B3", "kinetic_energy_and_motion": "O 89%"}, {"frequency_cm-1": 314, "symmetry": "B2", "kinetic_energy_and_motion": "O 85%"}, {"frequency_cm-1": 319, "symmetry": "B1", "kinetic_energy_and_motion": "O 68%, V 18%"}, {"frequency_cm-1": 331, "symmetry": "B3", "kinetic_energy_and_motion": "O 91%"}, {"frequency_cm-1": 338, "symmetry": "B2", "kinetic_energy_and_motion": "O 93%"}, {"frequency_cm-1": 338, "symmetry": "B1", "kinetic_energy_and_motion": "O 65%, V 22%"}, {"frequency_cm-1": 341, "symmetry": "A", "kinetic_energy_and_motion": "O 93%"}, {"frequency_cm-1": 349, "symmetry": "A", "kinetic_energy_and_motion": "O 94%"}, {"frequency_cm-1": 350, "symmetry": "B3", "kinetic_energy_and_motion": "O 95%"}, {"frequency_cm-1": 358, "symmetry": "A", "kinetic_energy_and_motion": "O 49%, V 40%"}, {"frequency_cm-1": 360, "symmetry": "B1", "kinetic_energy_and_motion": "O 87%"}, {"frequency_cm-1": 363, "symmetry": "B2", "kinetic_energy_and_motion": "O 53%, V 37%"}, {"frequency_cm-1": 366, "symmetry": "B1", "kinetic_energy_and_motion": "O 60%, V 39%; stretches V–O"}, {"frequency_cm-1": 375, "symmetry": "B3", "kinetic_energy_and_motion": "O 40%, V 38%, Y 22%"}, {"frequency_cm-1": 381, "symmetry": "B2", "kinetic_energy_and_motion": "O 94%"}, {"frequency_cm-1": 384, "symmetry": "B3", "kinetic_energy_and_motion": "O 91%"}, {"frequency_cm-1": 388, "symmetry": "A", "kinetic_energy_and_motion": "O 95%"}, {"frequency_cm-1": 389, "symmetry": "B1", "kinetic_energy_and_motion": "O 91%"}, {"frequency_cm-1": 399, "symmetry": "A", "kinetic_energy_and_motion": "O 95%"}, {"frequency_cm-1": 400, "symmetry": "B2", "kinetic_energy_and_motion": "O 93%"}, {"frequency_cm-1": 408, "symmetry": "B1", "kinetic_energy_and_motion": "O 84%"}, {"frequency_cm-1": 413, "symmetry": "A", "kinetic_energy_and_motion": "O 88%"}, {"frequency_cm-1": 414, "symmetry": "B3", "kinetic_energy_and_motion": "O 91%"}, {"frequency_cm-1": 416, "symmetry": "B3", "kinetic_energy_and_motion": "O 95%"}, {"frequency_cm-1": 421, "symmetry": "B2", "kinetic_energy_and_motion": "O 96%"}, {"frequency_cm-1": 429, "symmetry": "B1", "kinetic_energy_and_motion": "O 93%"}, {"frequency_cm-1": 435, "symmetry": "A", "kinetic_energy_and_motion": "O 87%"}, {"frequency_cm-1": 441, "symmetry": "B2", "kinetic_energy_and_motion": "O 91%"}, {"frequency_cm-1": 452, "symmetry": "B3", "kinetic_energy_and_motion": "O 75%, V 21%"}, {"frequency_cm-1": 452, "symmetry": "A", "kinetic_energy_and_motion": "O 86%"}, {"frequency_cm-1": 459, "symmetry": "B2", "kinetic_energy_and_motion": "O 91%"}, {"frequency_cm-1": 459, "symmetry": "A", "kinetic_energy_and_motion": "O 99%"}, {"frequency_cm-1": 460, "symmetry": "B1", "kinetic_energy_and_motion": "O 95%"}, {"frequency_cm-1": 463, "symmetry": "B3", "kinetic_energy_and_motion": "O 92%"}, {"frequency_cm-1": 464, "symmetry": "B2", "kinetic_energy_and_motion": "O 86%"}, {"frequency_cm-1": 484, "symmetry": "B1", "kinetic_energy_and_motion": "O 92%"}, {"frequency_cm-1": 489, "symmetry": "A", "kinetic_energy_and_motion": "O 89%"}, {"frequency_cm-1": 507, "symmetry": "B3", "kinetic_energy_and_motion": "O 95%"}, {"frequency_cm-1": 543, "symmetry": "B2", "kinetic_energy_and_motion": "O 96%"}, {"frequency_cm-1": 577, "symmetry": "B1", "kinetic_energy_and_motion": "O 90%"}, {"frequency_cm-1": 583, "symmetry": "B2", "kinetic_energy_and_motion": "O 92%; stretches V–O"}, {"frequency_cm-1": 587, "symmetry": "B3", "kinetic_energy_and_motion": "O 83%; stretches V–O"}, {"frequency_cm-1": 589, "symmetry": "A", "kinetic_energy_and_motion": "O 85%; stretches V–O"}, {"frequency_cm-1": 590, "symmetry": "B1", "kinetic_energy_and_motion": "O 95%; stretches V–O"}, {"frequency_cm-1": 596, "symmetry": "B3", "kinetic_energy_and_motion": "O 87%; stretches V–O"}, {"frequency_cm-1": 621, "symmetry": "A", "kinetic_energy_and_motion": "O 91%; stretches V–O"}, {"frequency_cm-1": 638, "symmetry": "B3", "kinetic_energy_and_motion": "O 96%; stretches V–O"}, {"frequency_cm-1": 650, "symmetry": "B1", "kinetic_energy_and_motion": "O 93%; stretches V–O"}, {"frequency_cm-1": 667, "symmetry": "B2", "kinetic_energy_and_motion": "O 89%; stretches V–O"}, {"frequency_cm-1": 722, "symmetry": "B1", "kinetic_energy_and_motion": "O 92%; stretches V–O"}, {"frequency_cm-1": 752, "symmetry": "B2", "kinetic_energy_and_motion": "O 85%; stretches V–O"}, {"frequency_cm-1": 757, "symmetry": "A", "kinetic_energy_and_motion": "O 86%; stretches V–O"}, {"frequency_cm-1": 785, "symmetry": "B3", "kinetic_energy_and_motion": "O 84%; stretches V–O"}], "optical_modes_by_where_symmetry_allows_them": {"Raman": "24A", "Raman and infrared": "23B1 + 23B2 + 23B3"}}, "ground_state": {"method": "r²SCAN+U", "program": "dft", "energy_above_hull_meV_per_atom": 52, "magnetic_order": "ferromagnetic", "kind_of_order_is_decided_in_this_method": false}, "notes_on_the_results": {"notes": ["Those differ slightly, which adds to the error of any difference between the runs, and can by itself fail a check.", "The lines' areas aren't calculated. The DFT code gives a magnet's only in a GGA, and in PBEsol without a U this one has no gap, or almost none.", "Its harmonic spectrum, by frozen waves, has a mode of 53i cm⁻¹ at q = (1/2, 1/2, 0), so the crystal may distort at 0 K, and all of this is for the undistorted structure.", "The remaining notes are on the crystal's structure and ground state.", "The crystal's relaxation began in space group Pnma with 32 atoms in the primitive cell, and didn't keep that symmetry.", "The magnetic order is undecided, since the lowest states are too close to rank with confidence.", "The gap depends on the order: in r²SCAN+U and on the same k-points, another state, with opposed spins and no net moment, has a gap that is 0.06 eV wider."]}, "run_times": {"this_property": ["r²SCAN+U finite-difference Γ-point phonons with their ground state (32 atoms, 72 k-points, spin-polarised): 31 min on 16 vCPUs (Intel Xeon).", "r²SCAN+U finite-difference Γ-point phonons with their ground state (32 atoms, 220 k-points, spin-polarised): 5.5 h on 16 vCPUs (Intel Xeon).", "PBEsol single point (32 atoms, 30 k-points, spin-polarised): 56 s on 4 vCPUs (Intel Xeon).", "Together these used 96 vCPU-hours."]}}